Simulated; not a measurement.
{"formula": "CaCoF5", "space_group": "Cm", "property": "electric field gradients and quadrupole couplings", "method": {"name": "r²SCAN+U (U = 2.3 eV on Co)", "program": "dft", "known_error": "In our tests on 74 crystals, none a known magnet or with a U, 83 quadrupole couplings lay typically 10% from the measured ones, but small ones can be far off, and in four salts with nearly degenerate d orbitals Fe's Mössbauer splittings were mostly 1.6 to 3 times too large."}, "notes": ["The gradients are for atoms at rest. Vzz is the tensor's principal value of largest size. A coupling is the size of eQVzz/h, for the isotope's tabulated quadrupole moment Q (Stone, IAEA, INDC(NDS)-0833, 2021). A site's number counts its element's sites in the structure's order.", "The gradients are those of the magnetic state, whose order, uneven filling of the orbitals or slight distortion can give a site a gradient or an asymmetry that the structure's symmetry forbids. Where it makes a site's atoms differ, the largest is given. An NQR line leaves out the hyperfine field of that order, which would split it.", "The remaining notes are on the crystal's structure and ground state.", "In our tests on five chlorides and bromides, the gap in r²SCAN with a U was up to 1.5 eV too narrow. We have tested no fluoride, whose gap may be several eV too narrow.", "r²SCAN+U can choose the wrong magnetic order, or give one to a crystal that really has none."], "caution": "The crystal's structure or ground state is in some doubt; see the notes after the results.", "structure": {"cell": {"a": 9.187, "b": 3.872, "c": 5.241, "beta": 91.37}, "sites": [["Ca", "2a", 0, 0, 0], ["Co", "2a", 0.3228, 0, 0.5355], ["F", "2a", 0.1539, 0, 0.353], ["F", "2a", 0.2233, 0, 0.8527], ["F", "2a", 0.4374, 0, 0.2284], ["F", "2a", 0.4961, 0, 0.7427], ["F", "2a", 0.8455, 0, 0.5594]], "relaxed_in": "r²SCAN+U (U = 2.3 eV on Co)", "starting_structure": "a calculated one from the Open Quantum Materials Database"}, "values": {"sites": {"Ca": {"Vzz_1e21_V_per_m2": 2.06, "asymmetry": 0.61, "isotope": "43Ca", "quadrupole_coupling_size_MHz": 2.03, "highest_NQR_line_MHz": 0.418}, "Co": {"Vzz_1e21_V_per_m2": 18.8, "asymmetry": 0.33, "Vzz_axis": "towards a neighbouring F", "isotope": "59Co", "quadrupole_coupling_size_MHz": 191, "highest_NQR_line_MHz": 40.4}, "F1": {"Vzz_1e21_V_per_m2": 9.11, "asymmetry": 0.18}, "F2": {"Vzz_1e21_V_per_m2": 8.28, "asymmetry": 0.21}, "F3": {"Vzz_1e21_V_per_m2": 7.15, "asymmetry": 0.52}, "F4": {"Vzz_1e21_V_per_m2": 7.48, "asymmetry": 0.43}, "F5": {"Vzz_1e21_V_per_m2": 12.4, "asymmetry": 0.38}}}, "ground_state": {"method": "r²SCAN+U", "program": "dft", "energy_above_hull_meV_per_atom": 55, "magnetic_order": "antiferromagnetic"}, "notes_on_the_results": {"notes": ["By Löwdin's projections, Co's d orbitals hold 6.70 electrons, and dxy + dx²−y² − (dxz + dyz)/2 − dz² is +0.76, with z along the axis of Vzz. These counts move charge from anions to cations, so they compare only between sites with like neighbours, and to about 0.03 electron. A positive imbalance makes Vzz more positive, but uneven p orbitals, which aren't counted, often outweigh it.", "The remaining notes are on the crystal's structure and ground state.", "The crystal lies 55 meV per atom above another structure of this formula, one from OQMD in space group C2/c.", "The electrons with a U may settle in several states, and this is the lowest that a search found in this cell."]}, "run_times": {"this_property": ["r²SCAN+U single point with electric field gradients (14 atoms, 210 k-points, spin-polarised): 52 s on 16 vCPUs (Intel Xeon).", "r²SCAN+U single point (14 atoms, 210 k-points, spin-polarised): 60 s on 16 vCPUs (Intel Xeon).", "Together these used 30 vCPU-minutes."]}}